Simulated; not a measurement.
{"material": "amorphous GeO₂", "defect": "C in place of Ge", "method": "These results are calculated by density functional theory, in the hybrid HSE06 unless a key names another functional. The film is modelled by 6 periodic cells, with no surface, which were chosen from 11 for a low energy and a wide gap. First the learned potential PET-MAD-S 1.6 quenched them from the melt at about 60 K/ps, with springs to keep hot anions from pairing. r²SCAN then aged each by keeping whichever of over 100 local disturbances lowered it, and r²SCAN+rVV10 relaxed it to zero stress. Plain r²SCAN then relaxed its atoms once more. Each site is a random Ge atom of a cell. The film only relaxes about the defect, and isn't melted or annealed with it, so an impurity that was there during growth may be bonded otherwise. Our plane-wave PAW DFT code relaxed each charge at fixed volume and spin, first in r²SCAN (500 eV) from distorted starts and from the neighbouring charges' structures, and then in HSE06 (450 eV) from the best of those, at the k-point (¼, ¼, ¼), with Γ too for the band edges. Spin–orbit coupling and zero-point motion are left out. Charged cells have Kumagai and Oba's correction, and vertical levels that of Gake et al., both in our own code, with the film's dielectric constants from perturbation theory in r²SCAN, at Γ in one to three of its cells.", "known_error": "In our tests, mostly on vacancies, H and main-group guests in oxides and nitrides, a site's thermodynamic level in HSE06 moved by 0.05 eV in VASP at the same structures (root mean square), by 0.2 in a cell four times as large, and by 0.2 with 60% more starts, which moved a mean of six sites by 0.1. Most hardly moved, and a few by 1 eV or more. Those starts moved HSE06's vertical levels by 0.4 eV, and formation energies in both HSE06 and r²SCAN by 0.2, apart from two sites in Si₃N₄. Where we compared them, HSE06's gaps of such cells lay from about 1.5 eV under measured ones (SiO₂ and AlN) to about 1 over (Nb₂O₅), so whether a level near an edge is in a real film's gap isn't settled.", "check_against_measurements": "In HSE06, eleven vertical levels in amorphous oxides were 0.9 eV from measured absorption, photoemission and detrapping energies (root mean square), which misses our bar of 0.6, though an absorption also has the attraction that these leave out. The error in a change was 1.2 eV, against 2.1 for predicting none. HSE06's thermodynamic levels in two silicate glasses failed against redox potentials in melts: under 80% of pairs were in order, and changes were worse than predicting none. A melt compensates each charge and these cells don't, and the errors follow the defect's charge, by about 1 eV for each unit.", "definitions": "A level is the Fermi level at which two relaxed charges are equal in energy, whatever barrier lies between them. A vertical level keeps the atoms of its first charge, and has no attraction between electron and hole. Each method's edges are its own highest filled and lowest empty levels of the same cell with nothing added. They can be tail states, and they and the film's own traps can lie on the miscoordinated atoms that a fast quench leaves. U is the level at which a charge gains an electron less that at which it loses one. It is given only at sites where every carrier is on or beside the defect, and the spin on the C changes in both steps with no bond between anions made or broken, so its mean needn't be the difference of the mean levels. A carrier counts as spread if under about half of it lies in a sphere of 15 atoms' volume. So small a cell can't hold a shallow, hydrogen-like state. A state with no unpaired electron is spin-restricted. Each method has its own state of each charge, which is the lowest that it found, except that one with a spread carrier has to be 0.7 eV lower to count, and one with a carrier trapped elsewhere 0.5 eV. Charges that weren't tried can be lower, as the film itself can trap further carriers. A bond is any contact within 0.45 Å of the covalent radii's sum that no third atom bridges at over 80°. Formation energies have the Fermi level at the method's own valence edge, and exchange atoms with graphite and Ge. They leave out what the glass itself gained, where undoing the defect shows a gain. If the C held all the change, its formal valence would be the charge plus 4. An atom's spin or share is that in its Voronoi cell.", "charges_tried": ["+1", "0", "−1", "−2"], "site": "4 of 6", "place_angstrom": [6.5, 4.24, 6.69], "bonds_of_the_Ge_that_was_there_in_r2scan": "O at 1.74, O at 1.74, O at 1.75, O at 1.75 Å", "the_host_cells_atoms_by_number_of_bonds_in_r2scan": {"Ge": {"4": 35, "5": 1}, "O": {"2": 71, "3": 1}}, "structure_before_relaxing_made_from_the_r2scan_host": {"lattice_angstrom": [[11.869, 0.055, -0.05], [0.055, 12.059, -0.165], [-0.05, -0.165, 12.231]], "positions_angstrom": {"Ge1": [2.55, 2.88, 2.69], "Ge2": [0.16, 8.13, 9.55], "Ge3": [2.22, 9.86, 6.77], "Ge4": [2.23, 8.12, 4.3], "Ge5": [9.19, 2.96, 6.04], "Ge6": [11.21, 7.44, 3.66], "Ge7": [11.16, 3.97, 8.07], "Ge8": [5.9, 1.23, 11.0], "Ge9": [8.82, 8.25, 9.52], "Ge10": [4.68, 5.85, 8.45], "Ge11": [6.89, 10.37, 10.67], "Ge12": [1.86, 4.73, -0.04], "Ge13": [11.54, 9.73, 1.49], "Ge14": [11.7, 7.22, 0.14], "Ge15": [7.9, 3.45, 0.23], "Ge16": [6.11, 8.48, 0.77], "Ge17": [5.13, 2.55, 4.39], "Ge18": [2.1, 11.96, 1.6], "Ge19": [2.7, 9.53, 9.87], "Ge20": [6.92, 7.27, 6.94], "Ge21": [1.34, 5.29, 4.46], "Ge22": [8.05, 2.07, 3.3], "Ge23": [4.08, 11.91, 5.46], "Ge24": [1.48, 6.04, 7.77], "Ge25": [4.33, 10.14, 2.8], "Ge26": [8.66, 8.74, 4.87], "Ge27": [9.0, 0.45, 7.82], "Ge28": [9.6, 11.22, 3.54], "Ge29": [2.97, 0.39, 11.22], "Ge30": [4.07, 6.73, 11.26], "Ge31": [6.05, 11.85, 8.08], "Ge32": [10.84, 10.35, 6.32], "Ge33": [8.56, 6.64, -0.04], "Ge34": [0.94, 2.29, 9.94], "Ge35": [9.85, 2.2, 10.27], "O36": [4.37, 1.22, 11.84], "O37": [3.28, 5.21, 11.53], "O38": [9.49, 7.68, 3.72], "O39": [2.87, 8.48, 5.87], "O40": [5.21, 7.05, 7.27], "O41": [9.08, 0.69, 3.06], "O42": [11.48, 9.03, -0.09], "O43": [8.48, 9.67, 10.5], "O44": [2.34, 1.27, 9.86], "O45": [1.59, 5.37, 6.18], "O46": [4.82, 11.51, 6.96], "O47": [8.25, 10.3, 4.19], "O48": [10.06, 11.11, 7.69], "O49": [2.01, 1.22, 2.9], "O50": [0.86, 10.82, 2.06], "O51": [10.17, 6.46, 0.57], "O52": [7.54, 5.65, 6.63], "O53": [7.71, 5.16, 0.26], "O54": [5.86, 9.32, 11.59], "O55": [7.14, 8.13, 5.43], "O56": [6.97, 11.96, 11.39], "O57": [2.97, 5.57, 8.55], "O58": [11.41, 1.43, 10.43], "O59": [11.81, 8.03, 2.08], "O60": [10.42, 8.44, 8.9], "O61": [5.25, 6.39, 10.01], "O62": [7.65, 2.96, 6.9], "O63": [6.16, 10.44, 9.09], "O64": [4.88, 11.04, 4.17], "O65": [0.99, 5.97, 0.82], "O66": [6.55, 1.58, 4.04], "O67": [5.6, 1.16, 9.27], "O68": [3.53, 10.83, 10.68], "O69": [0.2, 6.82, 10.7], "O70": [10.42, 4.11, 6.49], "O71": [7.63, 2.86, 1.83], "O72": [0.49, 8.37, 4.62], "O73": [2.22, 3.44, 1.09], "O74": [8.57, 6.8, 10.47], "O75": [0.52, 10.03, 7.06], "O76": [4.27, 3.02, 2.95], "O77": [3.05, 8.03, 10.7], "O78": [5.58, 4.02, 5.22], "O79": [4.06, 1.57, 5.38], "O80": [1.22, 7.71, 8.17], "O81": [4.9, 7.24, 0.55], "O82": [5.77, 9.34, 2.24], "O83": [9.91, 8.88, 6.08], "O84": [9.36, 2.65, 11.87], "O85": [0.59, 2.75, 8.27], "O86": [3.69, 11.22, 1.59], "O87": [1.74, 0.5, 0.17], "O88": [1.66, 3.67, 3.96], "O89": [2.48, 11.26, 5.71], "O90": [5.43, 4.32, 8.06], "O91": [10.85, 11.23, 4.78], "O92": [9.81, 1.43, 6.62], "O93": [7.74, 8.15, 8.17], "O94": [8.78, 1.07, 9.45], "O95": [2.99, 9.04, 3.05], "O96": [2.46, 6.46, 3.79], "O97": [8.94, 3.17, 4.34], "O98": [7.73, 7.87, 0.89], "O99": [10.05, 10.32, 2.1], "O100": [0.96, 9.63, 10.01], "O101": [9.92, 3.64, 9.26], "O102": [11.85, 5.51, 8.38], "O103": [7.47, 12.08, 7.09], "O104": [0.98, 3.76, 10.89], "O105": [3.17, 9.77, 8.22], "O106": [11.57, 5.76, 3.92], "O107": [6.6, 2.77, 11.36], "C108": [6.5, 4.24, 6.69]}}, "gap_in_hse06_ev": 5.14, "gap_in_r2scan_ev": 3.87, "levels": [{"charges": "+1/0", "above_valence_edge_in_hse06_ev": 0.59, "below_conduction_edge_in_hse06_ev": 4.54, "above_valence_edge_in_r2scan_ev": -0.05, "notes_on_hse06": ["Here the spin changes on the atoms beside the C, and hardly on the C itself."]}, {"charges": "0/−1", "above_valence_edge_in_hse06_ev": 5.57, "below_conduction_edge_in_hse06_ev": -0.43, "above_valence_edge_in_r2scan_ev": 4.55, "notes_on_hse06": ["Here it lies above the conduction edge, so charge −1 is at best metastable.", "Here the spin changes on the atoms beside the C, and hardly on the C itself."]}, {"charges": "−1/−2", "above_valence_edge_in_hse06_ev": 3.46, "below_conduction_edge_in_hse06_ev": 1.67, "above_valence_edge_in_r2scan_ev": 2.63, "notes_on_hse06": ["Here a carrier lies mainly on the film's atoms beyond the defect's first neighbours at charge −2, in a trap that the film has anyway or that the defect made."]}, {"charges": "0/−2", "above_valence_edge_in_hse06_ev": 4.52, "below_conduction_edge_in_hse06_ev": 0.62, "above_valence_edge_in_r2scan_ev": 3.59, "notes_on_hse06": ["Here a carrier lies mainly on the film's atoms beyond the defect's first neighbours at charge −2, in a trap that the film has anyway or that the defect made."]}], "vertical_levels": [{"from_charge": "+1", "to_charge": "0", "above_valence_edge_in_hse06_ev": 2.22, "below_conduction_edge_in_hse06_ev": 2.92}, {"from_charge": "−1", "to_charge": "0", "above_valence_edge_in_hse06_ev": 2.76, "below_conduction_edge_in_hse06_ev": 2.38}], "states_in_hse06": [{"charge": "+1", "unpaired_electrons": 1, "carriers": "on or beside the defect", "lowest_of_the_charges_tried_at_fermi_levels": "below 0.59 eV", "formation_energy_in_r2scan_ev": 1.86, "correction_included_in_hse06_ev": 0.18, "bonds_of_the_added_C": "O at 1.26, O at 1.27, O at 1.28 Å", "atoms_with_most_spin": [{"atom": "O62", "spin": 0.68, "from_the_added_atom_angstrom": 1.3, "bonds": "C at 1.27 Å"}, {"atom": "O67", "spin": 0.2, "from_the_added_atom_angstrom": 3.1, "bonds": "Ge at 1.78, Ge at 1.78 Å"}], "unpaired_electrons_tried_in_either_method": [1], "starts": {"HSE06": 3, "r²SCAN": 13}, "largest_force_ev_per_angstrom": 0.029, "relaxed_positions_of_atoms_that_moved_over_0.15_angstrom": {"Ge3": [2.05, 9.78, 6.8], "Ge5": [8.92, 3.86, 6.05], "Ge6": [11.23, 7.6, 3.7], "Ge8": [6.04, 1.14, 11.01], "Ge9": [8.83, 8.01, 9.54], "Ge10": [4.72, 5.8, 8.25], "Ge13": [11.46, 9.9, 1.46], "Ge17": [4.94, 2.45, 4.58], "Ge20": [7.29, 6.83, 6.81], "Ge21": [1.2, 5.31, 4.37], "Ge22": [8.0, 2.3, 3.46], "Ge23": [4.06, 11.67, 5.45], "Ge24": [1.45, 6.13, 7.62], "Ge26": [8.65, 9.02, 5.04], "Ge27": [8.78, 0.97, 7.68], "Ge28": [9.54, 11.35, 3.45], "Ge30": [4.09, 6.71, 11.08], "Ge31": [6.1, 11.64, 8.06], "Ge32": [10.82, 10.83, 6.23], "Ge33": [8.64, 6.55, 0.06], "O36": [4.52, 1.14, 11.86], "O37": [3.18, 5.26, 11.25], "O38": [9.59, 7.96, 4.0], "O39": [2.82, 8.38, 6.0], "O40": [5.57, 6.49, 6.92], "O41": [9.11, 0.97, 3.52], "O43": [8.45, 9.44, 10.46], "O44": [2.47, 1.42, 9.93], "O45": [1.37, 5.35, 6.09], "O46": [4.92, 11.31, 6.88], "O47": [8.2, 10.42, 4.1], "O48": [10.34, 12.36, 6.95], "O49": [2.17, 1.3, 2.84], "O50": [0.82, 10.96, 1.99], "O52": [8.12, 5.32, 6.6], "O53": [7.82, 5.07, 0.43], "O55": [7.34, 7.98, 5.5], "O56": [7.11, 11.85, 11.3], "O57": [3.02, 5.65, 8.21], "O59": [11.74, 8.26, 2.16], "O61": [5.24, 6.37, 9.79], "O62": [5.47, 2.03, 7.33], "O63": [6.13, 10.26, 9.11], "O65": [1.09, 6.13, 0.82], "O66": [6.5, 1.83, 4.24], "O67": [5.66, 0.96, 9.28], "O70": [10.62, 3.94, 6.42], "O71": [7.62, 2.65, 1.81], "O72": [0.56, 8.33, 4.76], "O73": [2.51, 3.67, 1.11], "O74": [8.67, 6.62, 10.57], "O75": [0.38, 10.2, 7.08], "O76": [4.17, 3.31, 3.3], "O78": [5.1, 3.69, 5.99], "O79": [3.87, 1.32, 5.31], "O81": [4.97, 7.08, 0.36], "O82": [5.66, 9.12, 2.24], "O83": [9.6, 9.57, 6.4], "O85": [0.75, 2.83, 8.33], "O87": [1.84, 0.62, 0.17], "O88": [1.4, 3.7, 3.81], "O89": [2.45, 11.08, 5.67], "O90": [5.23, 4.02, 8.21], "O91": [10.93, 11.11, 4.49], "O92": [8.28, 2.44, 6.86], "O93": [7.74, 7.69, 8.23], "O97": [8.65, 3.66, 4.34], "O99": [9.96, 10.66, 1.89], "O103": [7.6, 11.86, 7.22], "O104": [0.9, 3.72, 11.07], "O105": [3.05, 9.88, 8.21], "O106": [11.48, 5.89, 3.81], "O107": [6.75, 2.68, 11.33], "C108": [5.26, 3.27, 7.2]}}, {"charge": "0", "unpaired_electrons": 0, "lowest_of_the_charges_tried_at_fermi_levels": "above 0.59 eV and below 4.52 eV", "formation_energy_in_r2scan_ev": 1.81, "bonds_of_the_added_C": "O at 1.21, O at 1.31, O at 1.33 Å", "unpaired_electrons_tried_in_either_method": [0], "starts": {"HSE06": 1, "r²SCAN": 13}, "largest_force_ev_per_angstrom": 0.022, "relaxed_positions_of_atoms_that_moved_over_0.15_angstrom": {"Ge3": [2.06, 9.79, 6.78], "Ge5": [8.96, 3.9, 6.05], "Ge6": [11.24, 7.6, 3.7], "Ge7": [11.31, 3.98, 8.03], "Ge8": [5.98, 1.12, 11.09], "Ge9": [8.85, 8.07, 9.52], "Ge10": [4.77, 5.64, 8.23], "Ge13": [11.42, 9.88, 1.44], "Ge17": [4.91, 2.49, 4.59], "Ge20": [7.28, 6.84, 6.82], "Ge22": [7.99, 2.33, 3.49], "Ge23": [4.05, 11.71, 5.44], "Ge26": [8.65, 9.01, 5.04], "Ge27": [8.77, 0.99, 7.69], "Ge28": [9.53, 11.37, 3.47], "Ge30": [4.13, 6.64, 11.04], "Ge32": [10.82, 10.82, 6.25], "O36": [4.47, 1.1, 11.96], "O37": [3.17, 5.23, 11.29], "O38": [9.61, 7.98, 4.0], "O39": [2.81, 8.37, 6.0], "O40": [5.58, 6.51, 6.97], "O41": [9.1, 0.99, 3.55], "O43": [8.45, 9.52, 10.41], "O44": [2.44, 1.37, 9.96], "O45": [1.38, 5.39, 6.11], "O47": [8.2, 10.42, 4.1], "O48": [10.33, 12.33, 7.0], "O49": [1.93, 1.32, 2.8], "O52": [8.17, 5.35, 6.61], "O55": [7.35, 7.97, 5.49], "O56": [7.05, 11.82, 11.38], "O57": [3.06, 5.63, 8.25], "O59": [11.7, 8.22, 2.11], "O61": [5.28, 6.19, 9.8], "O62": [5.64, 2.05, 6.94], "O64": [4.95, 10.8, 4.24], "O66": [6.46, 1.86, 4.18], "O67": [5.58, 1.02, 9.4], "O70": [10.67, 4.01, 6.41], "O71": [7.7, 2.71, 1.83], "O73": [2.4, 3.63, 1.11], "O74": [8.68, 6.67, 10.55], "O75": [0.38, 10.19, 7.08], "O76": [4.16, 3.22, 3.19], "O77": [3.19, 8.0, 10.49], "O78": [4.92, 3.81, 5.85], "O79": [3.77, 1.28, 5.06], "O81": [4.97, 7.09, 0.34], "O82": [5.69, 9.23, 2.14], "O83": [9.6, 9.56, 6.4], "O85": [0.74, 2.78, 8.33], "O88": [1.42, 3.7, 3.85], "O89": [2.45, 11.06, 5.62], "O90": [5.28, 3.92, 8.07], "O91": [10.92, 11.14, 4.51], "O92": [8.39, 2.46, 6.85], "O93": [7.78, 7.74, 8.2], "O97": [8.67, 3.69, 4.34], "O99": [9.96, 10.69, 1.91], "O103": [7.54, 11.94, 7.21], "O104": [0.89, 3.73, 11.03], "O105": [3.05, 9.9, 8.2], "O106": [11.49, 5.89, 3.83], "C108": [5.29, 3.21, 6.98]}}, {"charge": "−1", "unpaired_electrons": 1, "carriers": "on or beside the defect", "formation_energy_in_r2scan_ev": 6.36, "correction_included_in_hse06_ev": 0.36, "bonds_of_the_added_C": "O at 1.24, O at 1.28, O at 1.32 Å", "atoms_with_most_spin": [{"atom": "Ge17", "spin": 0.51, "from_the_added_atom_angstrom": 2.8, "bonds": "O at 1.79, O at 1.81, O at 1.84, O at 2.16 Å"}, {"atom": "O76", "spin": 0.14, "from_the_added_atom_angstrom": 4.4, "bonds": "Ge at 1.73, Ge at 1.84 Å"}, {"atom": "O62", "spin": 0.12, "from_the_added_atom_angstrom": 1.2, "bonds": "C at 1.24, Ge at 2.16 Å"}], "other_minima": [{"uncorrected_energy_over_this_in_hse06_ev": -0.35, "unpaired_electrons": 1, "carriers": "some trapped elsewhere in the film"}], "unpaired_electrons_tried_in_either_method": [1], "starts": {"HSE06": 2, "r²SCAN": 17}, "largest_force_ev_per_angstrom": 0.054, "relaxed_positions_of_atoms_that_moved_over_0.15_angstrom": {"Ge4": [2.34, 8.04, 4.38], "Ge5": [8.85, 3.86, 6.06], "Ge10": [4.67, 5.58, 8.21], "Ge17": [5.0, 2.54, 4.51], "Ge20": [7.22, 6.84, 6.84], "Ge22": [7.96, 2.21, 3.48], "Ge23": [4.03, 11.77, 5.39], "Ge26": [8.69, 8.93, 5.05], "Ge27": [8.76, 0.93, 7.68], "Ge30": [4.1, 6.64, 11.05], "Ge32": [10.84, 10.79, 6.24], "O38": [9.66, 7.83, 4.09], "O39": [2.85, 8.4, 6.0], "O40": [5.52, 6.63, 7.08], "O41": [9.18, 0.95, 3.55], "O43": [8.38, 9.53, 10.41], "O45": [1.41, 5.42, 6.18], "O46": [4.72, 11.7, 6.97], "O48": [10.32, 12.29, 6.98], "O49": [1.76, 1.28, 2.79], "O52": [8.04, 5.31, 6.6], "O55": [7.34, 7.94, 5.48], "O57": [2.95, 5.79, 8.55], "O59": [11.64, 8.17, 2.12], "O61": [5.22, 6.27, 9.77], "O62": [5.52, 2.52, 6.61], "O64": [4.94, 10.71, 4.33], "O65": [1.04, 6.12, 0.8], "O70": [10.56, 4.01, 6.38], "O71": [7.79, 2.66, 1.82], "O73": [2.11, 3.54, 1.13], "O75": [0.41, 10.19, 7.09], "O78": [4.23, 4.35, 6.66], "O79": [3.8, 1.27, 4.89], "O81": [4.97, 7.1, 0.34], "O83": [9.63, 9.52, 6.4], "O86": [3.68, 11.28, 1.79], "O89": [2.44, 11.09, 5.64], "O90": [5.52, 3.95, 8.34], "O91": [10.96, 11.08, 4.51], "O92": [8.36, 2.41, 6.87], "O93": [7.86, 7.78, 8.14], "O97": [8.55, 3.61, 4.36], "O99": [9.99, 10.68, 1.89], "O103": [7.52, 11.89, 7.19], "C108": [5.08, 3.54, 7.16]}}, {"charge": "−2", "unpaired_electrons": 0, "carriers": "some trapped elsewhere in the film", "lowest_of_the_charges_tried_at_fermi_levels": "above 4.52 eV", "formation_energy_in_r2scan_ev": 8.98, "correction_included_in_hse06_ev": 1.16, "bonds_of_the_added_C": "O at 1.21, O at 1.30, O at 1.33 Å", "trapped_pairs": [{"what": "a pair of electrons", "mainly_on": [{"atom": "Ge13", "share": 0.42, "from_the_added_atom_angstrom": 9.3, "bonds": "O at 1.82, O at 1.83 Å"}, {"atom": "O50", "share": 0.18, "from_the_added_atom_angstrom": 8.1, "bonds": "Ge at 1.71, Ge at 1.83 Å"}, {"atom": "O42", "share": 0.14, "from_the_added_atom_angstrom": 8.1, "bonds": "Ge at 1.89, Ge at 1.97, Ge at 1.98 Å"}]}], "other_minima": [{"uncorrected_energy_over_this_in_hse06_ev": 1.01, "unpaired_electrons": 0}], "unpaired_electrons_tried_in_either_method": [0, 2], "starts": {"HSE06": 2, "r²SCAN": 36}, "largest_force_ev_per_angstrom": 0.039, "relaxed_positions_of_atoms_that_moved_over_0.15_angstrom": {"Ge1": [2.42, 3.15, 2.75], "Ge2": [0.06, 7.92, 9.83], "Ge3": [2.1, 9.95, 6.72], "Ge4": [2.45, 8.17, 4.27], "Ge5": [9.07, 4.02, 6.17], "Ge6": [11.44, 7.95, 3.1], "Ge7": [11.51, 3.96, 8.04], "Ge8": [6.0, 0.97, 11.1], "Ge9": [9.12, 7.96, 9.77], "Ge10": [4.9, 5.78, 8.23], "Ge11": [7.05, 10.17, 10.37], "Ge13": [10.9, 11.02, 0.73], "Ge14": [11.48, 7.04, 0.1], "Ge15": [7.95, 3.36, 0.35], "Ge16": [6.07, 8.5, 0.58], "Ge17": [4.83, 2.76, 4.65], "Ge18": [1.84, 12.15, 1.72], "Ge19": [2.54, 9.47, 9.8], "Ge20": [7.56, 6.97, 7.01], "Ge21": [1.12, 5.54, 4.33], "Ge22": [7.99, 2.53, 3.64], "Ge24": [1.59, 6.28, 7.62], "Ge26": [8.9, 9.05, 4.98], "Ge27": [8.79, 1.09, 7.71], "Ge28": [9.4, 11.58, 3.58], "Ge29": [3.01, 0.24, 11.33], "Ge30": [4.06, 6.69, 11.07], "Ge32": [10.84, 10.97, 6.23], "Ge33": [8.41, 6.48, 0.09], "Ge34": [1.02, 2.16, 9.99], "Ge35": [9.95, 2.36, 10.25], "O36": [4.49, 0.87, 11.98], "O37": [3.16, 5.27, 11.44], "O38": [9.89, 8.49, 3.65], "O39": [2.53, 8.39, 6.01], "O40": [5.82, 6.66, 7.06], "O41": [8.92, 1.16, 4.16], "O42": [10.59, 8.23, -1.07], "O43": [8.67, 9.63, 10.24], "O44": [2.43, 1.15, 9.95], "O45": [1.05, 5.78, 6.05], "O46": [4.89, 11.53, 6.81], "O47": [8.19, 10.5, 4.28], "O48": [10.36, 12.4, 7.11], "O49": [2.13, 1.44, 2.94], "O50": [0.29, 11.49, 2.01], "O51": [10.01, 6.15, 0.62], "O52": [8.37, 5.42, 6.92], "O53": [7.5, 5.02, 0.45], "O54": [6.08, 9.02, 11.23], "O55": [7.78, 7.82, 5.48], "O56": [7.1, 11.69, 11.27], "O57": [3.24, 5.72, 7.79], "O59": [11.63, 8.27, 1.41], "O60": [10.53, 7.79, 8.72], "O61": [5.24, 6.12, 9.89], "O62": [5.73, 2.19, 6.99], "O63": [6.16, 10.39, 8.9], "O64": [5.0, 11.36, 3.93], "O65": [0.71, 5.7, 0.92], "O66": [6.33, 2.19, 4.03], "O67": [5.59, 1.02, 9.4], "O68": [3.36, 10.63, 10.82], "O69": [0.7, 6.72, 10.98], "O70": [10.8, 4.01, 6.43], "O71": [8.13, 2.66, 1.93], "O72": [0.87, 8.82, 3.89], "O73": [2.44, 3.58, 1.09], "O74": [8.26, 6.65, 10.63], "O75": [0.46, 10.42, 7.0], "O76": [4.01, 3.57, 3.37], "O77": [3.32, 7.97, 10.18], "O78": [5.01, 4.0, 5.95], "O79": [3.75, 1.55, 5.25], "O80": [1.27, 7.81, 8.36], "O81": [4.78, 7.34, 0.38], "O82": [5.74, 9.76, 1.75], "O83": [9.8, 9.57, 6.38], "O84": [9.43, 2.89, 11.81], "O85": [0.76, 2.57, 8.3], "O86": [3.13, 10.97, 1.79], "O87": [1.78, 0.65, 0.24], "O88": [1.25, 3.9, 3.82], "O89": [2.61, 11.07, 5.45], "O90": [5.44, 4.06, 8.14], "O91": [10.88, 11.36, 4.53], "O92": [8.44, 2.57, 6.89], "O93": [7.94, 7.9, 8.38], "O94": [8.76, 1.36, 9.44], "O95": [3.84, 8.79, 3.48], "O97": [8.61, 3.94, 4.48], "O98": [7.57, 7.73, 1.02], "O99": [9.54, 11.29, 1.89], "O100": [0.85, 9.48, 10.23], "O101": [10.2, 3.73, 9.19], "O102": [12.37, 5.35, 8.52], "O103": [7.58, 12.04, 7.2], "O104": [1.02, 3.6, 10.95], "O105": [2.94, 10.1, 8.22], "O106": [11.52, 6.29, 3.64], "O107": [6.65, 2.47, 11.64], "C108": [5.41, 3.36, 7.05]}}]}